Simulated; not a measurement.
{"formula": "HfNbMoIr", "space_group": "F-43m", "property": "Mössbauer parameters", "of": {"nucleus": "193Ir"}, "method": {"name": "r²SCAN", "program": "dft", "known_error": "In our tests its isomer shifts missed 7 measured ones by 0.12 mm/s on average, of a range of 2.5, but none was in an alloy."}, "notes": ["The parameters are for atoms at rest. They are calculated with harder PAW data than usual. Velocities are for the γ ray of 73 keV.", "The isomer shift is against Ir metal, from the density at the nucleus by a straight line that is fitted to the measured shifts of 7 sites. So few sites make the known error itself unsure, and five of them are complex ions, which we calculated in salts of our own choice.", "The values leave out spin–orbit coupling."], "values": {"sites": {"Ir": {"isomer_shift_mm_per_s": 1.33, "quadrupole_splitting_mm_per_s": 0}}}, "structure": {"cell": {"a": 6.46}, "sites": [["Hf", "4a", 0, 0, 0], ["Nb", "4b", 0.5, 0.5, 0.5], ["Mo", "4c", 0.25, 0.25, 0.25], ["Ir", "4d", 0.75, 0.75, 0.75]], "relaxed_in": "r²SCAN", "starting_structure": "a calculated one from the Alexandria database"}, "ground_state": {"method": "r²SCAN", "program": "dft", "energy_above_hull_meV_per_atom": 42, "magnetic_order": "none"}, "notes_on_the_results": {"notes": ["By Löwdin's projections, Ir's d orbitals hold 7.83 electrons. These counts move charge from anions to cations, so they compare only between sites with like neighbours, and to about 0.03 electron."]}, "run_times": {"this_property": ["r²SCAN single point with electric field gradients, 2 runs (4 atoms, 800 eV cutoff): 65 s (18×18×18 k-mesh) and 2.1 min (25×25×25 k-mesh) on 4 vCPUs (AMD EPYC).", "r²SCAN single point (4 atoms, 15×15×15 k-mesh): 16 s on 4 vCPUs (AMD EPYC).", "Together these used 14 vCPU-minutes."]}}